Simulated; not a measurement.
{"formula": "Ti2NiPdCu2Ga2", "space_group": "P-4m2", "property": "optical response and colour of a metal", "method": {"name": "r²SCAN", "program": "dft", "known_error": "In our tests on 21 metals, its reflectance near 633 nm missed the measured one by 4 percentage points in the median, but by 19 to 28 in copper, TiN and AuAl₂, and in an earlier test by 38 in VN."}, "notes": ["The spectrum is that of independent particles, without local fields or spin–orbit coupling. The free electrons' damping isn't calculated, but taken as 0.1 eV. The transitions between bands are smeared by 0.1 eV, and their lifetimes, which would smooth peaks and dips, are left out.", "A reflectance is a flat surface's at normal incidence, and the colour is that of its mirror reflection in daylight. They and ε are means over polarisations. The film is free-standing and has that mean ε, and the sunlight is AM1.5G. The sphere is far smaller than the wavelength, and a value for a range is a mean over photon energy. The dip is the lowest clear local minimum from 390 to 750 nm, and its place is only rough.", "r²SCAN puts the filled d bands of Cu too high, so any transitions from them begin too low, in a true metal by some tenths of an eV.", "The lowest plasmon is taken as the first energy at which ε₁ rises through zero with an ε₂ under 2, or under 5 if that zero is sharp. The strongest peak of energy loss can lie far higher. Over 8 eV ε₁ often grazes zero, so the plasmon can be many eV wide, and another zero could have counted. Its energy hasn't been tested against measurement."], "values": {"unscreened_plasma_energy_of_free_electrons_eV": 3.04, "least_unscreened_plasma_energy_over_polarisations_eV": 2.95, "polarisation_of_plasmon_and_onset": "none, as they are those of the mean ε", "lowest_plasmon_eV": 14.95, "interband_onset_eV": null, "reflectance_percent": {"450 nm": 42, "550 nm": 42, "633 nm": 44, "650 nm": 45}, "permittivity_at_633_nm": {"ε1": 4.2, "ε2": 14}, "dip_in_reflectance": {"wavelength_nm": 440, "reflectance_percent": 41}, "interband_ε2": {"0.5 eV": 19, "0.75 eV": 35, "1 eV": 36, "1.25 eV": 32, "1.5 eV": 23, "2 eV": 14, "3 eV": 14, "5 eV": 10}, "colour_CIELAB": {"L*": 71, "a*": 1, "b*": 0, "C*": 1}, "sunlight_absorbed_by_an_opaque_piece_percent": 49, "daylight_through_a_10_nm_film_percent": 31, "width_of_hyperbolic_range_eV": 0.0, "absorption_of_a_small_sphere_in_water_um2_per_um3": {"400 to 700 nm": 12, "700 to 1350 nm": 5.3}, "mean_interband_ε2_from_800_to_2500_nm": 32}, "structure": {"cell": {"a": 4.187, "c": 6.149}, "sites": [["Ti", "2g", 0, 0.5, 0.2367], ["Ni", "1a", 0, 0, 0], ["Pd", "1c", 0.5, 0.5, 0.5], ["Cu", "1b", 0.5, 0.5, 0], ["Cu", "1d", 0, 0, 0.5], ["Ga", "2g", 0, 0.5, 0.7611]], "relaxed_in": "r²SCAN", "starting_structure": "a calculated one from the Open Quantum Materials Database"}, "ground_state": {"method": "r²SCAN", "program": "dft", "energy_above_hull_meV_per_atom": 16, "magnetic_order": "none"}, "notes_on_the_results": {"notes": ["The free electrons' plasma energy is 3.04 eV (3.1 across c and 2.9 along c). The mean ε₁ first rises through zero at 0.43 eV, but with an ε₂ of 22 that is too damped to count as a plasmon. The lowest zero that is sharp, or has little loss, is the plasmon at 14.95 eV.", "Up to 8 eV, the mean ε₂ of the transitions between bands has local peaks of 39 at 1.1 eV and 22 at 3.6 eV. It is already over 1 at 0.3 eV, the lowest energy that is looked at, so no onset is given. A clear window, in which it stays under 1 just above the plasmon, is looked for only where the plasmon lies under 5 eV.", "Between 0.5 and 5 eV, a small sphere of it in water absorbs with its most prominent peak at 2.76 eV, where its cross-section for each volume is 14 μm² per μm³ and ε is 6.2 + 13i for the polarisation that absorbs most. By 5 eV that cross-section has risen further, to 51. The sphere's plasmon needs ε₁ near −3.5 and a small ε₂.", "From 1.57 eV to 1.71 eV, ε₁ is negative for one polarisation and positive for another. But to count as hyperbolic it has to be larger in size than ε₂ in both, and no such range is 0.05 eV wide. Within that stretch it comes nearest at 1.64 eV, where ε is 1.9 + 19i across c and −0.82 + 22i along c."]}, "run_times": {"this_property": ["r²SCAN single point with independent-particle optics (8 atoms, 576 k-points, 119 bands, k·p interpolation between the k-points): 83 s on 4 vCPUs (AMD EPYC)."]}}